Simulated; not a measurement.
{"formula": "Cs2Zn3RhF12", "space_group": "R-3m", "property": "electric field gradients and quadrupole couplings", "method": {"name": "r²SCAN", "program": "dft", "known_error": "In our tests on 74 crystals, none a known magnet or with a U, 83 quadrupole couplings lay typically 10% from the measured ones, but small ones can be far off, and in four salts with nearly degenerate d orbitals Fe's Mössbauer splittings were mostly 1.6 to 3 times too large."}, "notes": ["The gradients are for atoms at rest. Vzz is the tensor's principal value of largest size. A coupling is the size of eQVzz/h, for the isotope's tabulated quadrupole moment Q (Stone, IAEA, INDC(NDS)-0833, 2021). A site's number counts its element's sites in the structure's order.", "The remaining notes are on the crystal's structure and ground state.", "Without a U, r²SCAN can turn an insulating oxide or halide with moments into a metal.", "r²SCAN can give a metal moments that are too large, or that the real one lacks, and can choose the wrong order."], "caution": "Some of these results are doubtful; see the notes after them.", "structure": {"cell": {"a": 7.298, "c": 18.735}, "sites": [["Cs", "6c", 0, 0, 0.3883], ["Zn", "9d", 0.5, 0, 0.5], ["Rh", "3a", 0, 0, 0], ["F", "18h", 0.1277, 0.8723, 0.944], ["F", "18h", 0.1303, 0.8697, 0.1886]], "relaxed_in": "r²SCAN", "starting_structure": "a calculated one from the Alexandria database"}, "values": {"sites": {"Cs": {"Vzz_1e21_V_per_m2": 0.68, "asymmetry": 0.15, "isotope": "133Cs", "quadrupole_coupling_size_MHz": 0.056, "highest_NQR_line_MHz": 0.012}, "Zn": {"Vzz_1e21_V_per_m2": 7.71, "asymmetry": 0.11, "Vzz_axis": "towards a neighbouring F", "isotope": "67Zn", "quadrupole_coupling_size_MHz": 22.8, "highest_NQR_line_MHz": 6.81}, "Rh": {"Vzz_1e21_V_per_m2": -22.3, "asymmetry": 0.29}, "F1": {"Vzz_1e21_V_per_m2": 17.5, "asymmetry": 0.21}, "F2": {"Vzz_1e21_V_per_m2": 9.36, "asymmetry": 0.37}}}, "ground_state": {"method": "r²SCAN", "program": "dft", "energy_above_hull_meV_per_atom": 29, "magnetic_order": "ferromagnetic", "kind_of_order_is_decided_in_this_method": false}, "notes_on_the_results": {"notes": ["Among the atoms of Zn, Vzz lies along 3 different directions.", "At Cs, Rh, F1 and F2, a coarser mesh of k-points may change the gradient by up to a quarter, or by 0.04 × 10²¹ V/m² where it is small.", "The gradients are those of the magnetic state, whose order, uneven filling of the orbitals or slight distortion can give a site a gradient or an asymmetry that the structure's symmetry forbids. Where it makes a site's atoms differ, the largest is given. Vzz runs from +5.75 to +7.71 at Zn and from +16.0 to +17.5 at F1. An NQR line leaves out the hyperfine field of that order, which would split it.", "The remaining notes are on the crystal's structure and ground state.", "The magnetic order is undecided, since the lowest states are too close to rank with confidence. The spins lie 7.3 Å or more apart and hardly couple, so they would be paramagnetic at all but the lowest temperatures.", "A distortion to a lower symmetry strains the crystal by up to 0.3% and shifts atoms by up to 0.04 Å, which is averaged out in the structure that is given.", "The ground state's Fermi level lies about 0.1 eV below a gap of about 2.3 eV, with 1 hole between them for every 18 atoms.", "The ground state leaves out spin–orbit coupling, which is strong on Rh, and can change or remove the moments, and with them the order and any gap."]}, "run_times": {"this_property": ["r²SCAN single point with electric field gradients, 2 runs (18 atoms, spin-polarised): 60 s (300 k-points) and 1.8 min (700 k-points) on 16 vCPUs (Intel Xeon)."]}}